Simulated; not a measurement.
{"material": "amorphous SiO₂/largely crystalline HfO₂ with an oxide layer of 75% Lu and 25% Sn", "family": "dipole layers between amorphous silica and largely crystalline hafnia", "design": {"dopant": "Sn", "codopant": "Lu", "share": 75}, "added_cations_1e14_per_cm2": {"Lu": 5.44, "Sn": 1.81}, "method": "Learned potentials made this structure. NEP89 quenched the two films, and PET-MAD relaxed them, and then, with every mass set to 25 u, melted the middle of the stack at 5000 K, held it at 3200 K for 4.5 ps, cooled it to 1400 K in 9 ps and then to 100 K, and relaxed it. r²SCAN at 500 eV (PAW, Γ point, dipole correction) then relaxed it for up to 12 steps, towards 0.12 eV/Å. Atoms tagged 0 stayed where the potentials put them, and those tagged 2 moved as one body. The undoped stacks' and crystalline oxides' values were calculated beforehand in the DFT code, with the same PAW files. A threshold shift is the vacuum step of a blank, which is the same stack with a layer of HfO₂, less this stack's.", "check_against_measurements": "This method missed its check: for six elements, differences between mean shifts were 0.32 V off, where 0.25 was allowed and predicting no change gives 0.44. That supports a large change's direction, and not its size. The other quantities are unchecked. No measured shift was compared for Lu. No measured shift was compared for Sn.", "limits": "There is no silicon channel, gate metal or fixed charge, and the layer was put at the interface by hand. The potentials have no explicit long-range electrostatics. PET-MAD's energies favour large dipoles more than r²SCAN's do, so it probably exaggerates differences between layers. The slab's free faces can set its gap. The melt's height is fixed by an assumed volume for each oxide, which the added thickness mostly repeats.", "note": "This is one small glass. Its step scatters from glass to glass by 0.6 to 1.2 V, depending on the layer, so only the mean of many is a prediction. A state's shares are as the DFT code divides it among the atoms, and another division would give other shares.", "zero_of_the_shifts": "The blank only adds HfO₂ to HfO₂, which should shift nothing, yet its vacuum step lies 0.26 ± 0.05 V from that of the stack with no layer, for an unknown cause. So the zero of these shifts is unsure by about that much, and those from the blank were mostly more negative than the measured ones.", "threshold_shift_of_all_cells_V": {"mean": -0.332, "standard_error": 0.072, "cells": 120, "mean_from_the_stack_with_no_layer": -0.061}, "r2SCAN": {"vacuum_step_hafnia_less_silica_eV": -0.896, "slab_gap_eV": 2.898, "highest_filled_state_shares": {"O": 0.8, "Si": 0.03, "Hf": 0.0, "Lu": 0.17, "Sn": 0.0}, "lowest_empty_state_shares": {"O": 0.58, "Si": 0.04, "Hf": 0.0, "Lu": 0.01, "Sn": 0.37}, "threshold_shift_V": -0.731, "largest_force_left_eV_per_angstrom": 0.068, "dopants": {"Lu": {"effective_coordination_number": 5.07, "oxygen_bond_angstrom": 2.189, "share_of_its_oxygens_on_Si": 0.71, "share_of_its_oxygens_on_Hf": 0.38}, "Sn": {"effective_coordination_number": 4.24, "oxygen_bond_angstrom": 1.982, "share_of_its_oxygens_on_Si": 0.75, "share_of_its_oxygens_on_Hf": 0.0}}, "Si_O_Si_bridges": 36, "oxygens_on_one_Si": 24, "O_O_bonds": 0}, "structure_from_the_learned_potentials": {"cell_angstrom": [10.5, 10.5, 29.0], "elements": "O O O Si O Si Si Si O O O O O O Si O Si Si O O O O O O Si O Si O O Si Si Si O Si O O O Si Si O O O O O O O O Si O O O Si O Si O O O O O O Si O Si O Si O Si O Si O Si O O O O O O O Hf O O O O O O Hf Hf Hf O Hf O Hf O O Hf O O O O O O O O O O Hf O O Hf O O O O Hf O Hf Hf O O O O Hf O Hf O O Hf O O O Hf Hf O O Hf Hf Hf Hf O Hf Hf O O Hf Lu O Sn O O O Lu O O Lu O O Lu Lu O O O Lu O Sn O", "tags": "101000111111111001111000110001010101111100111011101011100000001001110000112112112122122211111222121211211222112211112222212112211111212222212221111111111111111111111", "positions_angstrom": [[3.824, 6.362, 10.323], [4.009, 0.845, 5.706], [7.182, 7.418, 14.686], [4.506, 9.771, 5.821], [3.148, 3.468, 6.173], [2.521, 4.906, 6.77], [2.582, 6.033, 9.373], [8.822, 3.019, 9.18], [7.113, 1.165, 11.766], [1.52, 4.962, 9.997], [9.386, 3.78, 16.246], [2.236, 1.748, 16.119], [1.762, 7.461, 9.105], [0.919, 3.859, 12.405], [7.22, 2.305, 12.923], [4.399, 2.02, 8.066], [7.486, 9.611, 6.012], [6.274, 3.836, 10.6], [5.939, 9.565, 12.598], [9.118, 8.923, 15.268], [8.97, 7.961, 12.753], [7.993, 0.663, 5.871], [10.472, 0.589, 6.255], [8.596, 8.468, 5.598], [5.952, 10.5, 11.336], [5.964, 7.017, 11.552], [9.773, 7.464, 6.154], [3.448, 8.718, 5.11], [9.188, 4.302, 8.283], [8.762, 7.575, 14.333], [3.411, 1.947, 6.768], [0.35, 4.486, 11.025], [0.634, 7.739, 5.264], [4.018, 8.6, 18.062], [2.069, 1.305, 7.427], [6.223, 2.106, 14.186], [4.01, 3.754, 16.193], [10.18, 7.481, 11.788], [8.427, 9.992, 16.291], [7.318, 2.932, 9.754], [2.666, 6.396, 6.062], [0.243, 10.16, 8.651], [10.095, 8.266, 10.367], [6.727, 3.753, 12.208], [9.584, 6.238, 14.639], [9.349, 5.873, 6.081], [6.056, 9.839, 9.8], [2.641, 3.156, 15.5], [10.076, 5.86, 11.509], [8.902, 1.745, 8.149], [4.721, 3.432, 10.674], [9.834, 4.478, 6.795], [6.319, 5.231, 9.826], [2.012, 8.665, 13.615], [9.849, 3.312, 10.43], [1.863, 9.152, 6.95], [10.144, 7.732, 7.731], [6.03, 9.548, 5.239], [9.42, 3.087, 5.989], [0.948, 4.583, 6.944], [9.185, 1.55, 6.549], [3.348, 5.159, 8.127], [5.447, 6.564, 10.139], [7.209, 9.273, 7.575], [2.166, 7.961, 5.835], [8.543, 2.703, 13.822], [0.385, 8.442, 8.971], [2.006, 1.868, 10.746], [1.078, 0.036, 7.311], [4.611, 9.432, 7.418], [5.838, 8.989, 8.373], [5.655, 7.423, 8.762], [0.545, 4.369, 20.135], [7.222, 0.466, 15.955], [1.678, 4.296, 23.838], [1.063, 7.904, 12.515], [5.768, 0.792, 20.226], [4.117, 0.787, 23.888], [1.8, 9.586, 19.738], [8.272, 2.396, 17.995], [1.713, 2.55, 21.881], [8.231, 0.658, 19.859], [1.677, 0.796, 23.834], [6.93, 7.791, 23.839], [0.283, 9.546, 18.346], [5.554, 4.29, 22.365], [0.306, 4.293, 22.362], [8.223, 6.039, 23.462], [3.07, 4.373, 20.035], [9.729, 0.902, 18.57], [2.877, 5.632, 17.831], [1.874, 5.998, 19.584], [5.878, 7.742, 20.265], [4.12, 4.289, 23.889], [5.554, 0.788, 22.366], [9.367, 0.792, 23.89], [5.37, 9.504, 18.427], [1.715, 9.541, 21.88], [8.271, 4.309, 19.699], [9.37, 4.291, 23.888], [1.526, 8.514, 15.185], [6.697, 4.151, 15.822], [9.686, 2.544, 22.072], [0.284, 6.068, 18.203], [8.232, 6.275, 17.908], [8.221, 9.539, 23.464], [9.691, 9.544, 22.075], [4.438, 2.539, 22.075], [9.663, 7.754, 18.561], [5.644, 2.494, 18.26], [6.964, 6.042, 21.879], [9.689, 6.042, 22.069], [0.633, 7.769, 20.164], [4.306, 4.237, 18.401], [3.02, 0.735, 20.154], [7.064, 2.555, 19.705], [8.22, 2.541, 23.465], [4.439, 9.538, 22.072], [6.966, 9.536, 21.882], [6.929, 4.293, 23.835], [1.679, 7.79, 23.832], [4.361, 0.92, 18.706], [1.715, 6.038, 21.876], [9.643, 4.297, 18.208], [4.336, 7.741, 16.769], [4.44, 6.039, 22.072], [0.303, 0.795, 22.365], [8.357, 7.845, 19.998], [3.122, 7.929, 19.302], [5.782, 4.241, 20.217], [6.98, 9.428, 19.773], [1.808, 2.641, 19.825], [9.371, 7.789, 23.885], [0.525, 0.817, 20.208], [0.306, 7.79, 22.36], [5.558, 7.788, 22.365], [2.97, 6.038, 23.461], [2.969, 2.541, 23.464], [4.119, 7.788, 23.889], [6.992, 6.025, 19.711], [2.971, 9.538, 23.463], [6.963, 2.54, 21.882], [6.926, 0.79, 23.835], [7.78, 2.493, 15.827], [6.472, 6.197, 16.313], [1.999, 10.305, 13.39], [3.775, 1.919, 9.918], [9.666, 0.598, 16.482], [4.852, 5.97, 14.781], [0.497, 1.869, 14.114], [5.124, 3.914, 14.322], [3.141, 2.498, 18.368], [5.664, 5.76, 18.215], [5.47, 7.751, 13.354], [3.373, 7.817, 13.666], [3.211, 2.864, 13.907], [2.932, 6.538, 15.67], [1.047, 0.236, 15.425], [8.232, 9.269, 17.781], [4.488, 0.713, 11.249], [0.337, 2.594, 18.371], [10.257, 4.209, 14.332], [1.683, 4.487, 15.334], [1.829, 1.923, 12.708], [3.023, 9.937, 17.893]]}, "structure_after_r2SCAN": {"cell_angstrom": [10.5, 10.5, 29.0], "elements": "O O O Si O Si Si Si O O O O O O Si O Si Si O O O O O O Si O Si O O Si Si Si O Si O O O Si Si O O O O O O O O Si O O O Si O Si O O O O O O Si O Si O Si O Si O Si O Si O O O O O O O Hf O O O O O O Hf Hf Hf O Hf O Hf O O Hf O O O O O O O O O O Hf O O Hf O O O O Hf O Hf Hf O O O O Hf O Hf O O Hf O O O Hf Hf O O Hf Hf Hf Hf O Hf Hf O O Hf Lu O Sn O O O Lu O O Lu O O Lu Lu O O O Lu O Sn O", "tags": "101000111111111001111000110001010101111100111011101011100000001001110000112112112122122211111222121211211222112211112222212112211111212222212221111111111111111111111", "positions_angstrom": [[3.817, 6.352, 10.327], [4.009, 0.845, 5.706], [7.184, 7.222, 14.566], [4.506, 9.771, 5.821], [3.148, 3.468, 6.173], [2.521, 4.906, 6.77], [2.575, 6.021, 9.372], [8.794, 3.008, 9.154], [7.144, 1.069, 11.572], [1.526, 4.914, 9.956], [9.284, 3.544, 16.042], [2.231, 1.452, 15.876], [1.76, 7.453, 9.101], [0.942, 3.721, 12.294], [7.217, 2.185, 12.738], [4.399, 2.02, 8.066], [7.486, 9.611, 6.012], [6.222, 3.8, 10.509], [5.966, 9.501, 12.56], [9.135, 8.689, 15.156], [8.948, 7.816, 12.655], [7.993, 0.663, 5.871], [10.472, 0.589, 6.255], [8.596, 8.468, 5.598], [5.939, 10.434, 11.304], [6.034, 6.954, 11.49], [9.773, 7.464, 6.154], [3.448, 8.718, 5.11], [9.188, 4.302, 8.283], [8.762, 7.362, 14.209], [3.411, 1.947, 6.768], [0.348, 4.389, 10.949], [0.634, 7.739, 5.264], [3.863, 8.37, 17.771], [2.069, 1.305, 7.427], [6.186, 1.914, 13.95], [3.963, 3.522, 15.957], [10.127, 7.333, 11.665], [8.313, 9.786, 16.047], [7.273, 2.919, 9.661], [2.666, 6.396, 6.062], [0.243, 10.16, 8.651], [10.032, 8.211, 10.307], [6.701, 3.665, 12.1], [9.599, 6.037, 14.488], [9.349, 5.873, 6.081], [6.004, 9.83, 9.766], [2.607, 2.886, 15.292], [9.994, 5.724, 11.374], [8.902, 1.745, 8.149], [4.668, 3.389, 10.634], [9.834, 4.478, 6.795], [6.242, 5.184, 9.727], [1.982, 8.46, 13.411], [9.844, 3.21, 10.382], [1.863, 9.152, 6.95], [10.144, 7.732, 7.731], [6.03, 9.548, 5.239], [9.42, 3.087, 5.989], [0.948, 4.583, 6.944], [9.185, 1.55, 6.549], [3.348, 5.159, 8.127], [5.436, 6.535, 10.101], [7.209, 9.273, 7.575], [2.166, 7.961, 5.835], [8.527, 2.543, 13.629], [0.384, 8.439, 8.963], [1.968, 1.696, 10.607], [1.078, 0.036, 7.311], [4.611, 9.432, 7.418], [5.838, 8.989, 8.373], [5.655, 7.423, 8.762], [0.349, 4.138, 19.831], [7.09, 0.204, 15.65], [1.474, 4.055, 23.535], [1.056, 7.662, 12.331], [5.56, 0.563, 19.92], [3.912, 0.546, 23.585], [1.625, 9.355, 19.431], [8.104, 2.158, 17.747], [1.509, 2.308, 21.578], [8.04, 0.435, 19.617], [1.472, 0.555, 23.531], [6.725, 7.549, 23.536], [0.135, 9.326, 18.017], [5.35, 4.049, 22.062], [0.102, 4.052, 22.059], [8.018, 5.798, 23.159], [2.874, 4.153, 19.754], [9.534, 0.663, 18.325], [2.735, 5.416, 17.55], [1.711, 5.779, 19.282], [5.689, 7.511, 19.963], [3.915, 4.048, 23.586], [5.35, 0.547, 22.063], [9.163, 0.551, 23.587], [5.203, 9.28, 18.133], [1.511, 9.3, 21.577], [8.075, 4.073, 19.434], [9.166, 4.05, 23.585], [1.485, 8.256, 14.966], [6.623, 3.92, 15.564], [9.482, 2.303, 21.769], [0.123, 5.848, 17.922], [8.082, 6.046, 17.649], [8.017, 9.298, 23.161], [9.486, 9.303, 21.772], [4.233, 2.298, 21.772], [9.503, 7.534, 18.276], [5.483, 2.247, 17.951], [6.76, 5.8, 21.576], [9.484, 5.8, 21.766], [0.453, 7.551, 19.863], [4.152, 4.014, 18.141], [2.832, 0.498, 19.83], [6.866, 2.314, 19.42], [8.015, 2.3, 23.162], [4.235, 9.297, 21.769], [6.761, 9.294, 21.578], [6.725, 4.052, 23.532], [1.474, 7.549, 23.529], [4.174, 0.693, 18.38], [1.511, 5.797, 21.573], [9.494, 4.074, 17.991], [4.209, 7.519, 16.481], [4.235, 5.798, 21.769], [0.099, 0.553, 22.062], [8.181, 7.62, 19.704], [2.955, 7.7, 19.006], [5.579, 3.997, 19.918], [6.796, 9.202, 19.483], [1.632, 2.409, 19.532], [9.166, 7.548, 23.582], [0.336, 0.559, 19.924], [0.102, 7.549, 22.057], [5.353, 7.547, 22.062], [2.766, 5.797, 23.158], [2.765, 2.299, 23.16], [3.915, 7.547, 23.586], [6.825, 5.802, 19.43], [2.766, 9.296, 23.16], [6.758, 2.298, 21.579], [6.722, 0.548, 23.532], [7.687, 2.249, 15.611], [6.386, 5.926, 16.083], [1.919, 10.092, 13.196], [3.774, 1.831, 9.9], [9.503, 0.447, 16.216], [4.787, 5.762, 14.534], [0.407, 1.622, 13.94], [5.052, 3.717, 14.034], [2.977, 2.297, 18.1], [5.505, 5.536, 17.945], [5.458, 7.661, 13.284], [3.36, 7.66, 13.432], [3.159, 2.617, 13.698], [2.834, 6.289, 15.404], [0.949, -0.032, 15.26], [8.084, 9.113, 17.551], [4.477, 0.667, 11.271], [0.165, 2.338, 18.106], [10.202, 3.985, 14.184], [1.624, 4.196, 15.158], [1.745, 1.693, 12.556], [2.85, 9.688, 17.576]]}, "run_times": ["melt and quench of 2 cells with the learned potential PET-MAD, 64 runs (165 atoms): 3,863 to 7,156 s each on 4 vCPUs (AMD EPYC).", "r²SCAN relaxation, 128 runs (165 atoms): 141 to 1,082 s each on 16 vCPUs (AMD EPYC, Intel Xeon).", "HSE06 single point, 4 runs (165 atoms): 471 to 678 s each on 16 vCPUs (AMD EPYC)."]}